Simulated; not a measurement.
{"material": "amorphous Al₀.₆Nd₀.₄O₁.₀₉N₀.₂₇ on GaN", "family": "amorphous insulators on GaN and silicon carbide", "design": {"channel": "GaN", "host": "Al", "guest": "Nd", "share": 0.4, "nitrogen": 0.2}, "what": "one periodic stack of amorphous Al₀.₆Nd₀.₄O₁.₀₉N₀.₂₇ and GaN(0001), with two interfaces", "formula": "Al30Ga120Nd20H18N136O60", "method": "Quenched from the melt with the learned potential PET-MAD, and partly relaxed in r²SCAN (our DFT code) with the channel's inner planes held. The barriers use this stack's line-up, HSE06 edges for the channel, and dielectric-dependent PBE0 edges for the vibrating glass. The channel is two mirrored halves, whose backs are capped with hydrogen and face each other across a gap.", "check_against_measurements": {"summary": "Barriers for holes were compared with 18 photoemission values from three groups, mostly of simple oxides on GaN. A change of insulator within one group's values was 0.63 eV off, against 1.03 eV for predicting no change, but among the metal oxides alone it was hardly better than predicting no change. Barriers for electrons failed the same check (1.6 eV off, no better than no change), and oxynitrides, the interface's own dipole and the other properties are unchecked.", "properties": {"barrier for holes": {"bar": "missed, with an error in a change of 0.63 eV, where 0.5 was allowed and predicting no change gives 1.03", "least_change_taken_as_resolved": "0.65 eV"}}, "failed": {"barrier for electrons": "an error in a change of 1.63 eV, against a bar of 0.50 and 1.60 for predicting no change"}}, "known_limit": "Against 12 measured cases on GaN and SiC, ten of this method's conduction edges were within about 0.8 eV, as often high as low. MgO's was about 3 eV too low, and that of an oxide of Al and Ti 1.5 eV too high. So a change in the barrier for electrons between insulators was no better than predicting none. Where our DFT code holds a lanthanide's 4f shell in the core, it uses pslibrary's PAW files with an added f projector. That projector was set by agreement with VASP, so a repeat in VASP isn't wholly independent.", "caveats": ["The learned potential treated Nd as La. DFT has Nd with its 4f shell in the core, so the edges leave out any 4f levels.", "By our own rule, a cell is partly crystallised if its cations' strongest Bragg peak is over half a perfect crystal's. Glassy ones have 0.15 to 0.4 of it, and some lie between.", "The hybrid's gaps of these glasses can miss those of real films by about 2 eV either way. Silica's is 9.9 eV against a measured 8.9 (Afanas'ev and Stesmans, 2000), and MgO's barriers on GaN are 2.3 eV for holes and 0.1 for electrons, against a measured 1.2 and 2.8 (Supardan and colleagues, 2019)."], "against_photoemission": "This very pair wasn't compared. In the check's Al₂O₃ on GaN, the insulator's conduction edge over the channel's valence edge is 0.13 eV above the median of 3 series of measurements (whose values span 0.8 eV), and the barrier for holes is within 0.1 eV of the median of 2 series of measurements (whose values span 0.8 eV). In the check's Al₀.₆₄Ti₀.₃₆O₁.₆₈ on GaN, the insulator's conduction edge over the channel's valence edge is 1.55 eV above one group's measured value, and the barrier for holes is 0.66 eV above one group's measured value. Nitrogen moves the valence edge, and this design may miss by another amount.", "quench_ps": 13.8, "partly_crystallised": false, "strongest_bragg_peak_of_the_cations": 0.147, "barriers_ev": {"electrons": 2.07, "holes": -0.467}, "r2scan_gap_at_one_k_point_ev": 0.85, "largest_force_left_ev_angstrom": 0.142, "structure_from_learned_potential": {"lattice_angstrom": [[9.567, 5.524, 0.0], [-9.567, 5.524, 0.0], [0.0, 0.0, 48.046]], "sites_fractional": [["Ga", 0.9987, 0.4962, 0.5793], ["Ga", 0.1652, 0.833, 0.581], ["Ga", 0.9997, 0.9973, 0.582], ["Ga", 0.1887, 0.3401, 0.583], ["Ga", 0.3323, 0.6658, 0.5831], ["Ga", 0.3298, 0.1636, 0.5859], ["Ga", 0.4804, 0.486, 0.5826], ["Ga", 0.666, 0.8263, 0.5868], ["Ga", 0.4972, 0.994, 0.5826], ["Ga", 0.6608, 0.3241, 0.5807], ["Ga", 0.8328, 0.6614, 0.5897], ["Ga", 0.8299, 0.1602, 0.5831], ["N", 0.1634, 0.6636, 0.5699], ["N", 0.3333, 0.9992, 0.5696], ["N", 0.1667, 0.1644, 0.5705], ["N", 0.3326, 0.5094, 0.5665], ["N", 0.5028, 0.8305, 0.5712], ["N", 0.4957, 0.3281, 0.5701], ["N", 0.6611, 0.655, 0.574], ["N", 0.8309, 0.995, 0.5706], ["N", 0.6661, 0.1589, 0.5689], ["N", 0.8307, 0.4952, 0.5716], ["N", 0.9941, 0.8271, 0.5704], ["N", 0.0062, 0.33, 0.5736], ["Ga", 0.1679, 0.6673, 0.5289], ["Ga", 0.334, 0.0011, 0.5295], ["Ga", 0.1673, 0.166, 0.5298], ["Ga", 0.3337, 0.5016, 0.5277], ["Ga", 0.5012, 0.8329, 0.5302], ["Ga", 0.4984, 0.3323, 0.5296], ["Ga", 0.6664, 0.6654, 0.5316], ["Ga", 0.8323, 0.9984, 0.53], ["Ga", 0.6662, 0.1648, 0.5289], ["Ga", 0.8322, 0.5009, 0.5298], ["Ga", 0.9984, 0.8318, 0.5299], ["Ga", 0.0012, 0.3318, 0.5298], ["N", 0.0, 0.5, 0.5166], ["N", 0.1667, 0.8333, 0.5166], ["N", 0.0, 0.0, 0.5166], ["N", 0.1667, 0.3333, 0.5166], ["N", 0.3333, 0.6667, 0.5166], ["N", 0.3333, 0.1667, 0.5166], ["N", 0.5, 0.5, 0.5166], ["N", 0.6667, 0.8333, 0.5166], ["N", 0.5, 0.0, 0.5166], ["N", 0.6667, 0.3333, 0.5166], ["N", 0.8333, 0.6667, 0.5166], ["N", 0.8333, 0.1667, 0.5166], ["Ga", 0.0, 0.5, 0.4759], ["Ga", 0.1667, 0.8333, 0.4759], ["Ga", 0.0, 0.0, 0.4759], ["Ga", 0.1667, 0.3333, 0.4759], ["Ga", 0.3333, 0.6667, 0.4759], ["Ga", 0.3333, 0.1667, 0.4759], ["Ga", 0.5, 0.5, 0.4759], ["Ga", 0.6667, 0.8333, 0.4759], ["Ga", 0.5, 0.0, 0.4759], ["Ga", 0.6667, 0.3333, 0.4759], ["Ga", 0.8333, 0.6667, 0.4759], ["Ga", 0.8333, 0.1667, 0.4759], ["N", 0.1667, 0.6667, 0.4625], ["N", 0.3333, 1.0, 0.4625], ["N", 0.1667, 0.1667, 0.4625], ["N", 0.3333, 0.5, 0.4625], ["N", 0.5, 0.8333, 0.4625], ["N", 0.5, 0.3333, 0.4625], ["N", 0.6667, 0.6667, 0.4625], ["N", 0.8333, 1.0, 0.4625], ["N", 0.6667, 0.1667, 0.4625], ["N", 0.8333, 0.5, 0.4625], ["N", 0.0, 0.8333, 0.4625], ["N", 1.0, 0.3333, 0.4625], ["Ga", 0.1667, 0.6667, 0.4218], ["Ga", 0.3333, 1.0, 0.4218], ["Ga", 0.1667, 0.1667, 0.4218], ["Ga", 0.3333, 0.5, 0.4218], ["Ga", 0.5, 0.8333, 0.4218], ["Ga", 0.5, 0.3333, 0.4218], ["Ga", 0.6667, 0.6667, 0.4218], ["Ga", 0.8333, 1.0, 0.4218], ["Ga", 0.6667, 0.1667, 0.4218], ["Ga", 0.8333, 0.5, 0.4218], ["Ga", 0.0, 0.8333, 0.4218], ["Ga", 1.0, 0.3333, 0.4218], ["N", 0.0, 0.5, 0.4085], ["N", 0.1667, 0.8333, 0.4085], ["N", 0.0, 0.0, 0.4085], ["N", 0.1667, 0.3333, 0.4085], ["N", 0.3333, 0.6667, 0.4085], ["N", 0.3333, 0.1667, 0.4085], ["N", 0.5, 0.5, 0.4085], ["N", 0.6667, 0.8333, 0.4085], ["N", 0.5, 0.0, 0.4085], ["N", 0.6667, 0.3333, 0.4085], ["N", 0.8333, 0.6667, 0.4085], ["N", 0.8333, 0.1667, 0.4085], ["Ga", 0.0, 0.5, 0.3678], ["Ga", 0.1667, 0.8333, 0.3678], ["Ga", 0.0, 0.0, 0.3678], ["Ga", 0.1667, 0.3333, 0.3678], ["Ga", 0.3333, 0.6667, 0.3678], ["Ga", 0.3333, 0.1667, 0.3678], ["Ga", 0.5, 0.5, 0.3678], ["Ga", 0.6667, 0.8333, 0.3678], ["Ga", 0.5, 0.0, 0.3678], ["Ga", 0.6667, 0.3333, 0.3678], ["Ga", 0.8333, 0.6667, 0.3678], ["Ga", 0.8333, 0.1667, 0.3678], ["N", 0.1667, 0.6667, 0.3544], ["N", 0.3333, 1.0, 0.3544], ["N", 0.1667, 0.1667, 0.3544], ["N", 0.3333, 0.5, 0.3544], ["N", 0.5, 0.8333, 0.3544], ["N", 0.5, 0.3333, 0.3544], ["N", 0.6667, 0.6667, 0.3544], ["N", 0.8333, 1.0, 0.3544], ["N", 0.6667, 0.1667, 0.3544], ["N", 0.8333, 0.5, 0.3544], ["N", 0.0, 0.8333, 0.3544], ["N", 1.0, 0.3333, 0.3544], ["H", 0.3333, 1.0, 0.3332], ["H", 0.1667, 0.1667, 0.3332], ["H", 0.3333, 0.5, 0.3332], ["H", 0.5, 0.8333, 0.3332], ["H", 0.6667, 0.6667, 0.3332], ["H", 0.6667, 0.1667, 0.3332], ["H", 0.8333, 0.5, 0.3332], ["H", 0.0, 0.8333, 0.3332], ["H", 1.0, 0.3333, 0.3332], ["Ga", 0.9905, 0.4917, 0.9993], ["Ga", 0.17, 0.8353, 0.9939], ["Ga", 0.0047, 0.0039, 0.0001], ["Ga", 0.172, 0.3428, 0.0053], ["Ga", 0.3284, 0.6701, 0.0026], ["Ga", 0.3359, 0.1702, 0.001], ["Ga", 0.5016, 0.5048, 0.0015], ["Ga", 0.6628, 0.8269, 0.0003], ["Ga", 0.5059, 0.0036, 0.9992], ["Ga", 0.6665, 0.3365, 0.0048], ["Ga", 0.8396, 0.6711, 0.0013], ["Ga", 0.8391, 0.1616, 0.9966], ["N", 0.1577, 0.6661, 0.0118], ["N", 0.3356, 0.0009, 0.0106], ["N", 0.1702, 0.1698, 0.0143], ["N", 0.3398, 0.51, 0.0157], ["N", 0.4999, 0.8363, 0.0138], ["N", 0.4963, 0.3354, 0.0151], ["N", 0.6709, 0.6673, 0.0145], ["N", 0.8332, 0.9954, 0.0126], ["N", 0.6736, 0.168, 0.0125], ["N", 0.8347, 0.5038, 0.0145], ["N", 0.0094, 0.8391, 0.0119], ["N", 0.996, 0.3288, 0.0137], ["Ga", 0.1644, 0.6671, 0.0533], ["Ga", 0.3331, 0.999, 0.053], ["Ga", 0.167, 0.1662, 0.0548], ["Ga", 0.3352, 0.502, 0.0555], ["Ga", 0.5005, 0.834, 0.0543], ["Ga", 0.4987, 0.3336, 0.0552], ["Ga", 0.6675, 0.667, 0.0546], ["Ga", 0.8334, 0.9998, 0.0536], ["Ga", 0.6681, 0.1656, 0.0537], ["Ga", 0.8346, 0.5015, 0.0548], ["Ga", 0.0025, 0.8346, 0.0533], ["Ga", 0.9977, 0.3322, 0.0543], ["N", 0.0, 0.5, 0.0674], ["N", 0.1667, 0.8333, 0.0674], ["N", 0.0, 0.0, 0.0674], ["N", 0.1667, 0.3333, 0.0674], ["N", 0.3333, 0.6667, 0.0674], ["N", 0.3333, 0.1667, 0.0674], ["N", 0.5, 0.5, 0.0674], ["N", 0.6667, 0.8333, 0.0674], ["N", 0.5, 0.0, 0.0674], ["N", 0.6667, 0.3333, 0.0674], ["N", 0.8333, 0.6667, 0.0674], ["N", 0.8333, 0.1667, 0.0674], ["Ga", 0.0, 0.5, 0.1081], ["Ga", 0.1667, 0.8333, 0.1081], ["Ga", 0.0, 0.0, 0.1081], ["Ga", 0.1667, 0.3333, 0.1081], ["Ga", 0.3333, 0.6667, 0.1081], ["Ga", 0.3333, 0.1667, 0.1081], ["Ga", 0.5, 0.5, 0.1081], ["Ga", 0.6667, 0.8333, 0.1081], ["Ga", 0.5, 0.0, 0.1081], ["Ga", 0.6667, 0.3333, 0.1081], ["Ga", 0.8333, 0.6667, 0.1081], ["Ga", 0.8333, 0.1667, 0.1081], ["N", 0.1667, 0.6667, 0.1214], ["N", 0.3333, 1.0, 0.1214], ["N", 0.1667, 0.1667, 0.1214], ["N", 0.3333, 0.5, 0.1214], ["N", 0.5, 0.8333, 0.1214], ["N", 0.5, 0.3333, 0.1214], ["N", 0.6667, 0.6667, 0.1214], ["N", 0.8333, 1.0, 0.1214], ["N", 0.6667, 0.1667, 0.1214], ["N", 0.8333, 0.5, 0.1214], ["N", 0.0, 0.8333, 0.1214], ["N", 1.0, 0.3333, 0.1214], ["Ga", 0.1667, 0.6667, 0.1622], ["Ga", 0.3333, 1.0, 0.1622], ["Ga", 0.1667, 0.1667, 0.1622], ["Ga", 0.3333, 0.5, 0.1622], ["Ga", 0.5, 0.8333, 0.1622], ["Ga", 0.5, 0.3333, 0.1622], ["Ga", 0.6667, 0.6667, 0.1622], ["Ga", 0.8333, 1.0, 0.1622], ["Ga", 0.6667, 0.1667, 0.1622], ["Ga", 0.8333, 0.5, 0.1622], ["Ga", 0.0, 0.8333, 0.1622], ["Ga", 1.0, 0.3333, 0.1622], ["N", 0.0, 0.5, 0.1755], ["N", 0.1667, 0.8333, 0.1755], ["N", 0.0, 0.0, 0.1755], ["N", 0.1667, 0.3333, 0.1755], ["N", 0.3333, 0.6667, 0.1755], ["N", 0.3333, 0.1667, 0.1755], ["N", 0.5, 0.5, 0.1755], ["N", 0.6667, 0.8333, 0.1755], ["N", 0.5, 0.0, 0.1755], ["N", 0.6667, 0.3333, 0.1755], ["N", 0.8333, 0.6667, 0.1755], ["N", 0.8333, 0.1667, 0.1755], ["Ga", 0.0, 0.5, 0.2162], ["Ga", 0.1667, 0.8333, 0.2162], ["Ga", 0.0, 0.0, 0.2162], ["Ga", 0.1667, 0.3333, 0.2162], ["Ga", 0.3333, 0.6667, 0.2162], ["Ga", 0.3333, 0.1667, 0.2162], ["Ga", 0.5, 0.5, 0.2162], ["Ga", 0.6667, 0.8333, 0.2162], ["Ga", 0.5, 0.0, 0.2162], ["Ga", 0.6667, 0.3333, 0.2162], ["Ga", 0.8333, 0.6667, 0.2162], ["Ga", 0.8333, 0.1667, 0.2162], ["N", 0.1667, 0.6667, 0.2295], ["N", 0.3333, 1.0, 0.2295], ["N", 0.1667, 0.1667, 0.2295], ["N", 0.3333, 0.5, 0.2295], ["N", 0.5, 0.8333, 0.2295], ["N", 0.5, 0.3333, 0.2295], ["N", 0.6667, 0.6667, 0.2295], ["N", 0.8333, 1.0, 0.2295], ["N", 0.6667, 0.1667, 0.2295], ["N", 0.8333, 0.5, 0.2295], ["N", 0.0, 0.8333, 0.2295], ["N", 1.0, 0.3333, 0.2295], ["H", 0.3333, 1.0, 0.2508], ["H", 0.1667, 0.1667, 0.2508], ["H", 0.3333, 0.5, 0.2508], ["H", 0.5, 0.8333, 0.2508], ["H", 0.6667, 0.6667, 0.2508], ["H", 0.6667, 0.1667, 0.2508], ["H", 0.8333, 0.5, 0.2508], ["H", 0.0, 0.8333, 0.2508], ["H", 1.0, 0.3333, 0.2508], ["O", 0.9891, 0.5942, 0.9044], ["O", 0.1498, 0.0158, 0.7295], ["Al", 0.9522, 0.0887, 0.9359], ["O", 0.7268, 0.7062, 0.7187], ["Al", 0.3441, 0.5693, 0.8822], ["N", 0.8286, 0.1209, 0.9563], ["N", 0.4072, 0.0138, 0.8749], ["Al", 0.4971, 0.7397, 0.8269], ["O", 0.7138, 0.6606, 0.9129], ["N", 0.3657, 0.5946, 0.8043], ["Nd", 0.5286, 0.982, 0.7821], ["N", 0.8939, 0.3938, 0.6499], ["Nd", 0.4331, 0.4225, 0.827], ["Al", 0.0261, 0.9168, 0.8528], ["Nd", 0.5054, 0.4973, 0.721], ["Al", 0.1297, 0.781, 0.6867], ["Nd", 0.0822, 0.2377, 0.8686], ["O", 0.6063, 0.9414, 0.9128], ["N", 0.4361, 0.0096, 0.7324], ["Al", 0.4909, 0.1435, 0.8446], ["O", 0.8041, 0.1327, 0.6224], ["Al", 0.7019, 0.7897, 0.7486], ["O", 0.9003, 0.6203, 0.7866], ["O", 0.3861, 0.1343, 0.816], ["O", 0.1884, 0.8477, 0.9544], ["N", 0.1639, 0.7612, 0.7239], ["O", 0.8733, 0.0042, 0.6703], ["Al", 0.475, 0.1335, 0.6339], ["O", 0.9469, 0.4417, 0.9622], ["O", 0.142, 0.0556, 0.8734], ["O", 0.1753, 0.7238, 0.8573], ["O", 0.3937, 0.8519, 0.8211], ["O", 0.1577, 0.4916, 0.8826], ["O", 0.6335, 0.2647, 0.617], ["Al", 0.0445, 0.05, 0.7533], ["O", 0.5028, 0.6524, 0.685], ["O", 0.3184, 0.6695, 0.6214], ["N", 0.9128, 0.4507, 0.8467], ["Nd", 0.733, 0.5033, 0.8814], ["O", 0.6093, 0.6624, 0.8394], ["Al", 0.863, 0.5422, 0.6532], ["O", 0.2482, 0.9133, 0.7774], ["Al", 0.0334, 0.8531, 0.6353], ["Al", 0.7448, 0.239, 0.6406], ["O", 0.6578, 0.1854, 0.8326], ["O", 0.0497, 0.0515, 0.962], ["O", 0.3187, 0.6664, 0.9639], ["Al", 0.3114, 0.8146, 0.6345], ["N", 0.8714, 0.9068, 0.764], ["Nd", 0.1421, 0.6957, 0.8065], ["N", 0.6303, 0.7935, 0.9604], ["Al", 0.3542, 0.8491, 0.8566], ["O", 0.4625, 0.9742, 0.6221], ["Al", 0.223, 0.0282, 0.8004], ["Al", 0.4354, 0.6296, 0.769], ["O", 0.0912, 0.8886, 0.8213], ["Al", 0.5101, 0.3599, 0.951], ["Nd", 0.1299, 0.3365, 0.786], ["Al", 0.7922, 0.2655, 0.8589], ["Nd", 0.3949, 0.7795, 0.7134], ["O", 0.8954, 0.1978, 0.8034], ["Al", 0.14, 0.3848, 0.7211], ["O", 0.5327, 0.0052, 0.96], ["Al", 0.6894, 0.6691, 0.9488], ["O", 0.2873, 0.8034, 0.67], ["Nd", 0.8205, 0.7659, 0.8032], ["O", 0.6372, 0.3408, 0.9678], ["Al", 0.193, 0.2224, 0.952], ["Nd", 0.3441, 0.493, 0.654], ["Nd", 0.3573, 0.2026, 0.8927], ["Nd", 0.1244, 0.4704, 0.9343], ["Al", 0.0495, 0.5635, 0.8719], ["N", 0.8774, 0.6778, 0.6277], ["O", 0.6984, 0.8425, 0.6247], ["N", 0.0603, 0.886, 0.6721], ["Nd", 0.3777, 0.874, 0.9241], ["O", 0.2003, 0.3001, 0.8282], ["O", 0.8445, 0.6921, 0.9627], ["O", 0.1723, 0.8335, 0.6196], ["N", 0.1136, 0.2358, 0.9194], ["Nd", 0.9548, 0.5809, 0.7387], ["O", 0.1576, 0.1209, 0.7823], ["Al", 0.0103, 0.4364, 0.6802], ["O", 0.7002, 0.4991, 0.6694], ["O", 0.5824, 0.1878, 0.6643], ["Nd", 0.7511, 0.7511, 0.6724], ["N", 0.5414, 0.81, 0.7522], ["O", 0.9068, 0.7661, 0.8712], ["O", 0.9969, 0.6029, 0.6808], ["O", 0.5983, 0.6167, 0.7687], ["O", 0.6624, 0.2205, 0.765], ["O", 0.0742, 0.2103, 0.7351], ["O", 0.5579, 0.3447, 0.9174], ["O", 0.9063, 0.9663, 0.8385], ["Nd", 0.1152, 0.1093, 0.6871], ["Nd", 0.9873, 0.7962, 0.9224], ["Al", 0.5715, 0.331, 0.6803], ["O", 0.4104, 0.3303, 0.6805], ["Al", 0.2479, 0.9357, 0.7403], ["N", 0.5139, 0.5191, 0.9606], ["O", 0.834, 0.1308, 0.8605], ["O", 0.9928, 0.9886, 0.6209], ["O", 0.6066, 0.3344, 0.7165], ["O", 0.1992, 0.366, 0.9678], ["Al", 0.4514, 0.6409, 0.9506], ["Al", 0.5667, 0.1863, 0.7349], ["Al", 0.8442, 0.0034, 0.635], ["O", 0.3645, 0.4265, 0.8744], ["O", 0.3339, 0.3904, 0.6106], ["O", 0.88, 0.9442, 0.9144], ["O", 0.5269, 0.3123, 0.8579], ["O", 0.3322, 0.141, 0.6235], ["N", 0.1497, 0.3863, 0.6816], ["N", 0.3062, 0.5042, 0.7414], ["Al", 0.8175, 0.0546, 0.8261], ["O", 0.3863, 0.6327, 0.9166], ["O", 0.4341, 0.7363, 0.864], ["Nd", 0.7386, 0.2676, 0.937], ["O", 0.6546, 0.9059, 0.8173], ["Al", 0.6652, 0.9614, 0.9472], ["Nd", 0.8169, 0.3699, 0.7992], ["Nd", 0.7165, 0.8436, 0.8809], ["O", 0.0404, 0.4895, 0.7779], ["O", 0.3436, 0.2105, 0.9593], ["O", 0.9914, 0.4155, 0.718], ["O", 0.7557, 0.3033, 0.8918]]}, "structure_after_r2scan": {"lattice_angstrom": [[9.567, 5.524, 0.0], [-9.567, 5.524, 0.0], [0.0, 0.0, 48.046]], "sites_fractional": [["Ga", 0.999, 0.4972, 0.5812], ["Ga", 0.1658, 0.8341, 0.582], ["Ga", 0.0004, 0.999, 0.5828], ["Ga", 0.1893, 0.3416, 0.5838], ["Ga", 0.3324, 0.6664, 0.5843], ["Ga", 0.3314, 0.1649, 0.5863], ["Ga", 0.4805, 0.4876, 0.5833], ["Ga", 0.6661, 0.8271, 0.5871], ["Ga", 0.498, 0.9954, 0.5834], ["Ga", 0.6617, 0.3259, 0.5811], ["Ga", 0.8347, 0.6636, 0.5902], ["Ga", 0.83, 0.161, 0.5838], ["N", 0.1635, 0.6643, 0.5705], ["N", 0.3341, 0.9997, 0.5699], ["N", 0.1679, 0.1659, 0.5709], ["N", 0.3328, 0.5105, 0.5669], ["N", 0.5026, 0.8315, 0.5716], ["N", 0.4964, 0.3298, 0.5703], ["N", 0.6619, 0.6565, 0.5741], ["N", 0.8314, 0.9961, 0.5709], ["N", 0.6665, 0.1599, 0.5692], ["N", 0.8317, 0.4965, 0.5718], ["N", 0.9959, 0.8296, 0.5707], ["N", 0.006, 0.3308, 0.5737], ["Ga", 0.1676, 0.6671, 0.5296], ["Ga", 0.334, 0.001, 0.5299], ["Ga", 0.1675, 0.1662, 0.5302], ["Ga", 0.3337, 0.5019, 0.5282], ["Ga", 0.5011, 0.833, 0.5307], ["Ga", 0.4984, 0.3325, 0.5299], ["Ga", 0.6663, 0.6653, 0.5319], ["Ga", 0.8324, 0.9987, 0.5303], ["Ga", 0.6661, 0.1647, 0.5293], ["Ga", 0.8328, 0.5011, 0.5303], ["Ga", 0.9987, 0.8322, 0.5303], ["Ga", 0.0014, 0.3323, 0.5304], ["N", 0.0, 0.5, 0.5166], ["N", 0.1667, 0.8333, 0.5166], ["N", 0.0, 0.0, 0.5166], ["N", 0.1667, 0.3333, 0.5166], ["N", 0.3333, 0.6667, 0.5166], ["N", 0.3333, 0.1667, 0.5166], ["N", 0.5, 0.5, 0.5166], ["N", 0.6667, 0.8333, 0.5166], ["N", 0.5, 0.0, 0.5166], ["N", 0.6667, 0.3333, 0.5166], ["N", 0.8333, 0.6667, 0.5166], ["N", 0.8333, 0.1667, 0.5166], ["Ga", 0.0, 0.5, 0.4759], ["Ga", 0.1667, 0.8333, 0.4759], ["Ga", 0.0, 0.0, 0.4759], ["Ga", 0.1667, 0.3333, 0.4759], ["Ga", 0.3333, 0.6667, 0.4759], ["Ga", 0.3333, 0.1667, 0.4759], ["Ga", 0.5, 0.5, 0.4759], ["Ga", 0.6667, 0.8333, 0.4759], ["Ga", 0.5, 0.0, 0.4759], ["Ga", 0.6667, 0.3333, 0.4759], ["Ga", 0.8333, 0.6667, 0.4759], ["Ga", 0.8333, 0.1667, 0.4759], ["N", 0.1667, 0.6667, 0.4625], ["N", 0.3333, 1.0, 0.4625], ["N", 0.1667, 0.1667, 0.4625], ["N", 0.3333, 0.5, 0.4625], ["N", 0.5, 0.8333, 0.4625], ["N", 0.5, 0.3333, 0.4625], ["N", 0.6667, 0.6667, 0.4625], ["N", 0.8333, 1.0, 0.4625], ["N", 0.6667, 0.1667, 0.4625], ["N", 0.8333, 0.5, 0.4625], ["N", 0.0, 0.8333, 0.4625], ["N", 1.0, 0.3333, 0.4625], ["Ga", 0.1667, 0.6667, 0.4218], ["Ga", 0.3333, 1.0, 0.4218], ["Ga", 0.1667, 0.1667, 0.4218], ["Ga", 0.3333, 0.5, 0.4218], ["Ga", 0.5, 0.8333, 0.4218], ["Ga", 0.5, 0.3333, 0.4218], ["Ga", 0.6667, 0.6667, 0.4218], ["Ga", 0.8333, 1.0, 0.4218], ["Ga", 0.6667, 0.1667, 0.4218], ["Ga", 0.8333, 0.5, 0.4218], ["Ga", 0.0, 0.8333, 0.4218], ["Ga", 1.0, 0.3333, 0.4218], ["N", 0.0, 0.5, 0.4085], ["N", 0.1667, 0.8333, 0.4085], ["N", 0.0, 0.0, 0.4085], ["N", 0.1667, 0.3333, 0.4085], ["N", 0.3333, 0.6667, 0.4085], ["N", 0.3333, 0.1667, 0.4085], ["N", 0.5, 0.5, 0.4085], ["N", 0.6667, 0.8333, 0.4085], ["N", 0.5, 0.0, 0.4085], ["N", 0.6667, 0.3333, 0.4085], ["N", 0.8333, 0.6667, 0.4085], ["N", 0.8333, 0.1667, 0.4085], ["Ga", 0.0, 0.5, 0.3678], ["Ga", 0.1667, 0.8333, 0.3678], ["Ga", 0.0, 0.0, 0.3678], ["Ga", 0.1667, 0.3333, 0.3678], ["Ga", 0.3333, 0.6667, 0.3678], ["Ga", 0.3333, 0.1667, 0.3678], ["Ga", 0.5, 0.5, 0.3678], ["Ga", 0.6667, 0.8333, 0.3678], ["Ga", 0.5, 0.0, 0.3678], ["Ga", 0.6667, 0.3333, 0.3678], ["Ga", 0.8333, 0.6667, 0.3678], ["Ga", 0.8333, 0.1667, 0.3678], ["N", 0.1667, 0.6667, 0.3544], ["N", 0.3333, 1.0, 0.3544], ["N", 0.1667, 0.1667, 0.3544], ["N", 0.3333, 0.5, 0.3544], ["N", 0.5, 0.8333, 0.3544], ["N", 0.5, 0.3333, 0.3544], ["N", 0.6667, 0.6667, 0.3544], ["N", 0.8333, 1.0, 0.3544], ["N", 0.6667, 0.1667, 0.3544], ["N", 0.8333, 0.5, 0.3544], ["N", 0.0, 0.8333, 0.3544], ["N", 1.0, 0.3333, 0.3544], ["H", 0.3333, 1.0, 0.3332], ["H", 0.1667, 0.1667, 0.3332], ["H", 0.3333, 0.5, 0.3332], ["H", 0.5, 0.8333, 0.3332], ["H", 0.6667, 0.6667, 0.3332], ["H", 0.6667, 0.1667, 0.3332], ["H", 0.8333, 0.5, 0.3332], ["H", 0.0, 0.8333, 0.3332], ["H", 1.0, 0.3333, 0.3332], ["Ga", 0.9915, 0.493, 0.9987], ["Ga", 0.1693, 0.8357, 0.9925], ["Ga", 0.0047, 0.0051, 0.9998], ["Ga", 0.1715, 0.3434, 0.005], ["Ga", 0.3275, 0.67, 0.0022], ["Ga", 0.3352, 0.1714, 0.0005], ["Ga", 0.5013, 0.5059, 0.0008], ["Ga", 0.6617, 0.8273, 0.9997], ["Ga", 0.5049, 0.004, 0.998], ["Ga", 0.6658, 0.3372, 0.0044], ["Ga", 0.8394, 0.6723, 0.0004], ["Ga", 0.8382, 0.1618, 0.996], ["N", 0.1575, 0.6674, 0.0117], ["N", 0.335, 0.0016, 0.0101], ["N", 0.1701, 0.1707, 0.0143], ["N", 0.3398, 0.5105, 0.0157], ["N", 0.4992, 0.8374, 0.0135], ["N", 0.4959, 0.3364, 0.0149], ["N", 0.6708, 0.6681, 0.0142], ["N", 0.8327, 0.996, 0.0124], ["N", 0.6725, 0.1682, 0.0122], ["N", 0.8349, 0.5048, 0.0141], ["N", 0.0095, 0.84, 0.0115], ["N", 0.9956, 0.3295, 0.0136], ["Ga", 0.1641, 0.6673, 0.0529], ["Ga", 0.333, 0.9989, 0.0525], ["Ga", 0.1671, 0.1665, 0.0545], ["Ga", 0.3353, 0.5021, 0.0553], ["Ga", 0.5004, 0.8343, 0.0539], ["Ga", 0.4984, 0.3338, 0.0549], ["Ga", 0.6675, 0.6671, 0.0542], ["Ga", 0.8333, 0.9998, 0.0532], ["Ga", 0.6679, 0.1653, 0.0533], ["Ga", 0.8347, 0.5018, 0.0544], ["Ga", 0.0027, 0.8347, 0.0528], ["Ga", 0.9975, 0.3322, 0.0539], ["N", 0.0, 0.5, 0.0674], ["N", 0.1667, 0.8333, 0.0674], ["N", 0.0, 0.0, 0.0674], ["N", 0.1667, 0.3333, 0.0674], ["N", 0.3333, 0.6667, 0.0674], ["N", 0.3333, 0.1667, 0.0674], ["N", 0.5, 0.5, 0.0674], ["N", 0.6667, 0.8333, 0.0674], ["N", 0.5, 0.0, 0.0674], ["N", 0.6667, 0.3333, 0.0674], ["N", 0.8333, 0.6667, 0.0674], ["N", 0.8333, 0.1667, 0.0674], ["Ga", 0.0, 0.5, 0.1081], ["Ga", 0.1667, 0.8333, 0.1081], ["Ga", 0.0, 0.0, 0.1081], ["Ga", 0.1667, 0.3333, 0.1081], ["Ga", 0.3333, 0.6667, 0.1081], ["Ga", 0.3333, 0.1667, 0.1081], ["Ga", 0.5, 0.5, 0.1081], ["Ga", 0.6667, 0.8333, 0.1081], ["Ga", 0.5, 0.0, 0.1081], ["Ga", 0.6667, 0.3333, 0.1081], ["Ga", 0.8333, 0.6667, 0.1081], ["Ga", 0.8333, 0.1667, 0.1081], ["N", 0.1667, 0.6667, 0.1214], ["N", 0.3333, 1.0, 0.1214], ["N", 0.1667, 0.1667, 0.1214], ["N", 0.3333, 0.5, 0.1214], ["N", 0.5, 0.8333, 0.1214], ["N", 0.5, 0.3333, 0.1214], ["N", 0.6667, 0.6667, 0.1214], ["N", 0.8333, 1.0, 0.1214], ["N", 0.6667, 0.1667, 0.1214], ["N", 0.8333, 0.5, 0.1214], ["N", 0.0, 0.8333, 0.1214], ["N", 1.0, 0.3333, 0.1214], ["Ga", 0.1667, 0.6667, 0.1622], ["Ga", 0.3333, 1.0, 0.1622], ["Ga", 0.1667, 0.1667, 0.1622], ["Ga", 0.3333, 0.5, 0.1622], ["Ga", 0.5, 0.8333, 0.1622], ["Ga", 0.5, 0.3333, 0.1622], ["Ga", 0.6667, 0.6667, 0.1622], ["Ga", 0.8333, 1.0, 0.1622], ["Ga", 0.6667, 0.1667, 0.1622], ["Ga", 0.8333, 0.5, 0.1622], ["Ga", 0.0, 0.8333, 0.1622], ["Ga", 1.0, 0.3333, 0.1622], ["N", 0.0, 0.5, 0.1755], ["N", 0.1667, 0.8333, 0.1755], ["N", 0.0, 0.0, 0.1755], ["N", 0.1667, 0.3333, 0.1755], ["N", 0.3333, 0.6667, 0.1755], ["N", 0.3333, 0.1667, 0.1755], ["N", 0.5, 0.5, 0.1755], ["N", 0.6667, 0.8333, 0.1755], ["N", 0.5, 0.0, 0.1755], ["N", 0.6667, 0.3333, 0.1755], ["N", 0.8333, 0.6667, 0.1755], ["N", 0.8333, 0.1667, 0.1755], ["Ga", 0.0, 0.5, 0.2162], ["Ga", 0.1667, 0.8333, 0.2162], ["Ga", 0.0, 0.0, 0.2162], ["Ga", 0.1667, 0.3333, 0.2162], ["Ga", 0.3333, 0.6667, 0.2162], ["Ga", 0.3333, 0.1667, 0.2162], ["Ga", 0.5, 0.5, 0.2162], ["Ga", 0.6667, 0.8333, 0.2162], ["Ga", 0.5, 0.0, 0.2162], ["Ga", 0.6667, 0.3333, 0.2162], ["Ga", 0.8333, 0.6667, 0.2162], ["Ga", 0.8333, 0.1667, 0.2162], ["N", 0.1667, 0.6667, 0.2295], ["N", 0.3333, 1.0, 0.2295], ["N", 0.1667, 0.1667, 0.2295], ["N", 0.3333, 0.5, 0.2295], ["N", 0.5, 0.8333, 0.2295], ["N", 0.5, 0.3333, 0.2295], ["N", 0.6667, 0.6667, 0.2295], ["N", 0.8333, 1.0, 0.2295], ["N", 0.6667, 0.1667, 0.2295], ["N", 0.8333, 0.5, 0.2295], ["N", 0.0, 0.8333, 0.2295], ["N", 1.0, 0.3333, 0.2295], ["H", 0.3333, 1.0, 0.2508], ["H", 0.1667, 0.1667, 0.2508], ["H", 0.3333, 0.5, 0.2508], ["H", 0.5, 0.8333, 0.2508], ["H", 0.6667, 0.6667, 0.2508], ["H", 0.6667, 0.1667, 0.2508], ["H", 0.8333, 0.5, 0.2508], ["H", 0.0, 0.8333, 0.2508], ["H", 1.0, 0.3333, 0.2508], ["O", 0.977, 0.5864, 0.9042], ["O", 0.1403, 0.014, 0.7312], ["Al", 0.9505, 0.0891, 0.9352], ["O", 0.7198, 0.7203, 0.7185], ["Al", 0.336, 0.5675, 0.8817], ["N", 0.8256, 0.1222, 0.9557], ["N", 0.3954, 0.0075, 0.8754], ["Al", 0.4927, 0.7379, 0.8266], ["O", 0.7104, 0.6577, 0.9121], ["N", 0.3639, 0.5879, 0.8048], ["Nd", 0.5199, 0.9817, 0.7824], ["N", 0.9035, 0.4012, 0.6489], ["Nd", 0.4275, 0.4233, 0.8284], ["Al", 0.0193, 0.916, 0.8528], ["Nd", 0.5075, 0.5083, 0.7209], ["Al", 0.1336, 0.7855, 0.6879], ["Nd", 0.0737, 0.2374, 0.8682], ["O", 0.6047, 0.9307, 0.9115], ["N", 0.4346, 0.017, 0.7334], ["Al", 0.4841, 0.141, 0.8449], ["O", 0.8044, 0.1335, 0.6231], ["Al", 0.6968, 0.7957, 0.7496], ["O", 0.8946, 0.6131, 0.7872], ["O", 0.3734, 0.1365, 0.8182], ["O", 0.1829, 0.8449, 0.9531], ["N", 0.1695, 0.7654, 0.7251], ["O", 0.8628, 0.9974, 0.6711], ["Al", 0.4802, 0.1394, 0.6348], ["O", 0.9509, 0.4448, 0.9616], ["O", 0.1322, 0.0595, 0.873], ["O", 0.1641, 0.7149, 0.8559], ["O", 0.3834, 0.8493, 0.8204], ["O", 0.1484, 0.487, 0.8829], ["O", 0.6377, 0.2688, 0.6173], ["Al", 0.0362, 0.0498, 0.7553], ["O", 0.4992, 0.6551, 0.6842], ["O", 0.3194, 0.6715, 0.6225], ["N", 0.8954, 0.4428, 0.848], ["Nd", 0.7282, 0.4945, 0.8818], ["O", 0.6062, 0.6609, 0.8398], ["Al", 0.8735, 0.5501, 0.6538], ["O", 0.2443, 0.9166, 0.7784], ["Al", 0.0346, 0.8565, 0.6365], ["Al", 0.7505, 0.246, 0.6411], ["O", 0.6489, 0.1778, 0.8327], ["O", 0.0482, 0.0559, 0.9621], ["O", 0.3133, 0.6601, 0.964], ["Al", 0.3143, 0.8184, 0.6357], ["N", 0.8644, 0.9069, 0.7661], ["Nd", 0.1365, 0.7008, 0.8061], ["N", 0.6267, 0.7937, 0.9602], ["Al", 0.343, 0.8438, 0.8557], ["O", 0.4655, 0.9783, 0.6229], ["Al", 0.215, 0.0292, 0.8013], ["Al", 0.432, 0.627, 0.7694], ["O", 0.0813, 0.8856, 0.8212], ["Al", 0.5091, 0.36, 0.9503], ["Nd", 0.1354, 0.3438, 0.7865], ["Al", 0.7802, 0.256, 0.8594], ["Nd", 0.3995, 0.7935, 0.7143], ["O", 0.8985, 0.2005, 0.8042], ["Al", 0.1394, 0.3807, 0.7216], ["O", 0.5313, 0.0061, 0.9587], ["Al", 0.6875, 0.6712, 0.9477], ["O", 0.2939, 0.8158, 0.6711], ["Nd", 0.8121, 0.7581, 0.8029], ["O", 0.6363, 0.342, 0.9676], ["Al", 0.1912, 0.2246, 0.9515], ["Nd", 0.3421, 0.4842, 0.6557], ["Nd", 0.3527, 0.2099, 0.8909], ["Nd", 0.1285, 0.4717, 0.9337], ["Al", 0.0384, 0.5573, 0.8716], ["N", 0.8808, 0.6813, 0.6281], ["O", 0.6973, 0.842, 0.6249], ["N", 0.0593, 0.8871, 0.6733], ["Nd", 0.383, 0.8815, 0.9213], ["O", 0.1958, 0.3062, 0.829], ["O", 0.8424, 0.6947, 0.962], ["O", 0.1748, 0.8376, 0.6205], ["N", 0.1121, 0.2391, 0.9191], ["Nd", 0.9642, 0.5805, 0.74], ["O", 0.153, 0.1254, 0.7836], ["Al", 0.0162, 0.4387, 0.6801], ["O", 0.715, 0.5091, 0.6715], ["O", 0.591, 0.1986, 0.6651], ["Nd", 0.7411, 0.7476, 0.6724], ["N", 0.5327, 0.81, 0.7537], ["O", 0.9053, 0.7665, 0.8722], ["O", 0.0082, 0.6069, 0.6808], ["O", 0.5981, 0.6199, 0.7686], ["O", 0.6501, 0.2226, 0.7685], ["O", 0.0631, 0.2065, 0.7363], ["O", 0.5527, 0.3409, 0.9169], ["O", 0.8905, 0.953, 0.8387], ["Nd", 0.0909, 0.0982, 0.6901], ["Nd", 0.9796, 0.7908, 0.921], ["Al", 0.5817, 0.3423, 0.6818], ["O", 0.4259, 0.3505, 0.6801], ["Al", 0.2457, 0.9399, 0.7412], ["N", 0.5128, 0.5202, 0.9601], ["O", 0.8309, 0.1269, 0.8604], ["O", 0.9921, 0.9912, 0.6217], ["O", 0.6048, 0.3416, 0.7185], ["O", 0.1968, 0.3668, 0.9677], ["Al", 0.4483, 0.6418, 0.9498], ["Al", 0.563, 0.1941, 0.7375], ["Al", 0.8416, 0.002, 0.6357], ["O", 0.3605, 0.4261, 0.8748], ["O", 0.3354, 0.3945, 0.6114], ["O", 0.8776, 0.9407, 0.9151], ["O", 0.5267, 0.313, 0.8581], ["O", 0.3382, 0.1465, 0.6237], ["N", 0.1466, 0.376, 0.682], ["N", 0.3048, 0.4962, 0.7424], ["Al", 0.8124, 0.0509, 0.8254], ["O", 0.3757, 0.6315, 0.9163], ["O", 0.4258, 0.7335, 0.8636], ["Nd", 0.7471, 0.2769, 0.9379], ["O", 0.6459, 0.9059, 0.8172], ["Al", 0.6634, 0.9611, 0.9458], ["Nd", 0.8228, 0.3673, 0.8001], ["Nd", 0.7181, 0.8395, 0.8797], ["O", 0.0431, 0.4932, 0.7787], ["O", 0.3419, 0.2138, 0.96], ["O", 0.9953, 0.4169, 0.7178], ["O", 0.7455, 0.2907, 0.8928]]}, "definitions": "The barrier for holes is the channel's valence edge less the insulator's, and that for electrons is the insulator's conduction edge less the channel's. By our own rule, the glass's valence edge passes over one filled level for every 20 anions, which in oxides usually puts it 0.2 to 0.7 eV under the highest, and with nitrogen can put it further. Its conduction edge passes over up to as many empty levels that are spread over fewer than ten atoms.", "run_times": ["r²SCAN and HSE06 on the channel's crystal in our DFT code (4 atoms): 11 s on 16 vCPUs (Intel Xeon).", "melt, quench and vibrations of the glass with PET-MAD, 6 runs (111 atoms): 2,066 to 3,667 s each on 4 vCPUs (AMD EPYC).", "r²SCAN relaxation of the glass in our DFT code, 6 runs (111 atoms): 195 to 579 s each on 16 vCPUs (AMD EPYC, Intel Xeon).", "levels of the glass in our DFT code, once with HSE06 and twice with dielectric-dependent PBE0, 6 runs (111 atoms): 138 to 622 s each on 16 vCPUs (AMD EPYC, Intel Xeon).", "melt and quench of the insulator on the channel with PET-MAD, 10 runs (294 atoms): 1,301 to 6,378 s each on 16 vCPUs (AMD EPYC).", "r²SCAN relaxation of the stack in our DFT code, 10 runs (384 atoms): 486 to 2,043 s each on 16 vCPUs (AMD EPYC, Intel Xeon)."]}